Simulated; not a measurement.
{"formula": "HfZr4TiSi4", "space_group": "P4/m", "property": "surface energy and work function", "of": {"face": "(1 1 0)", "terminations": ["half a plane of Si, with Zr at 0.49 Å beneath it as cut", "half a plane of Si, with Zr2Si2 at 1.22 Å beneath it as cut"]}, "method": {"name": "r²SCAN on a slab", "program": "dft", "known_error": "In our r²SCAN tests on four faces of Fe and Ni, work functions were 0.25 to 1.0 eV too low, and Fe's mean surface energy matched measurement; other magnets' are untested."}, "notes": ["The slab was started in the crystal's magnetic order, and no other was tried at the face.", "The surface stress is rough: in our test on one face of a metal, it went from 0.8 to 1.9 N/m with the mesh and the thickness.", "The moments are sizes, for each element's outermost atoms, however deep those lie. Each is within a sphere whose radius is about 0.4 of its atom's shortest bond, so a change in that bond at the face changes the value by that alone.", "The cut leaves half of one plane on each side, and a face that ends in a whole plane can have very different values.", "The cut breaks 19.0 Zr–Si (2.73 to 2.83 Å), 13.6 Zr–Zr (3.42 to 3.67 Å), 5.4 Hf–Zr (3.20 Å), 5.4 Zr–Ti (3.17 Å), 4.1 Hf–Si (2.77 Å), 4.1 Ti–Si (2.75 Å) and 1.4 Si–Si (2.45 Å) bonds per nm², for the two new faces together.", "The slab's two sides differ, so its energy and stress are their means, and any pair of numbers is in the order of the terminations.", "The slab is bare and stoichiometric. A learned potential (PET-OMat) chose its cut and starting positions, from which r²SCAN relaxed it, with its middle held. A reconstruction may have been missed, and no other thickness was tried.", "The values leave out spin–orbit coupling.", "The remaining notes are on the crystal's structure and ground state.", "r²SCAN can give a metal moments that are too large, or that the real one lacks, and can choose the wrong order."], "values": {"mean_surface_energy_J_per_m2": 2.24, "work_function_eV": [4.06, 4.53], "mean_tensile_surface_stress_averaged_over_directions_N_per_m": 1.8, "outer_atoms_move_out_from_slab_middle_A": [{"Si": -0.13}, {"Si": -0.12}], "moment_within_spheres_of_topmost_atoms_μB": [{"Ti": 1.05}, {"Ti": 0.74}], "their_moment_within_spheres_in_the_crystal_μB": [{"Ti": 0.84}, {"Ti": 0.84}]}, "structure": {"cell": {"a": 6.968, "c": 3.737}, "sites": [["Hf", "1a", 0, 0, 0], ["Zr", "4k", 0.1755, 0.3283, 0.5], ["Ti", "1c", 0.5, 0.5, 0], ["Si", "4j", 0.1252, 0.623, 0]], "relaxed_in": "r²SCAN", "starting_structure": "a calculated one, made by putting other elements into a structure from the Materials Project or the Crystallography Open Database and relaxing it with the learned potential PET-OMat", "slab": {"atoms": 60, "thickness_A": 14.8, "surface_cell": {"a": 7.47, "b": 9.85, "gamma": 90.0}}}, "ground_state": {"method": "r²SCAN", "program": "dft", "energy_above_hull_meV_per_atom": 15, "magnetic_order": "antiferromagnetic"}, "notes_on_the_results": {"notes": ["Another cut of this face gives 2.3 J/m², as the mean of its two sides."]}, "run_times": {"this_property": ["The learned potential PET-OMat, first guess at the structure, which DFT may not use (20 atoms): 13 s on 4 vCPUs (AMD EPYC).", "The learned potential PET-OMat, screening and relaxations of candidate slabs, 5 runs: from 53 s (at most 96 atoms, 1 face) to 2.5 min (at most 96 atoms, 8 faces) on 16 vCPUs (AMD EPYC), summing to 9.2 min.", "r²SCAN relaxation in a fixed cell, 6 runs (spin-polarised, cell with vacuum): from 5.3 min (40 atoms, 30 k-points, 5 steps) to 14 min (60 atoms, 20 k-points, 6 steps) on 16 vCPUs (Intel Xeon), summing to 52 min.", "r²SCAN relaxation in a fixed cell (80 atoms, 15 k-points, spin-polarised, cell with vacuum, 5 steps): 14 s on one H100 GPU.", "r²SCAN single point, 6 runs (spin-polarised): from 2.4 min (20 atoms, 672 k-points) to 9.8 min (60 atoms, 48 k-points, cell with vacuum) on 16 vCPUs, summing to 35 min.", "r²SCAN single point, 3 runs (spin-polarised): from 9 s (20 atoms, 624 k-points) to 13 s (80 atoms, 32 k-points, cell with vacuum) on one H100 GPU, summing to 32 s.", "Together these used 26 vCPU-hours and 46 s of an H100.", "These runs were for 5 cuts of its faces together."]}}